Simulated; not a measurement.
{"formula": "Lu3Ga5O12", "space_group": "Ia-3d", "property": "relaxed structure and formation energy", "method": {"name": "r²SCAN", "program": "dft", "known_error": "On oxides and halides in our tests, it missed measured formation enthalpies by 0.07 eV per atom and volumes by 1% on average. Its competing phases and elements may have used one too. Put on one zero, their energies agreed within 0.13 meV per atom in nine of ten, but about one magnetic run in fifty ended in another state."}, "notes": ["A learned potential took the relaxation's first steps, and DFT finished it. No distortion of lower symmetry was looked for, except any that an order of spins or orbitals brings, so the crystal may be unstable against one.", "The hull is built from a list of measured and predicted phases of these elements, in the same method. Most of those were relaxed by a learned potential and then loosely by DFT, which in a few left the potential's cell as it was.", "A label such as Ga1 counts that element's sites, in the structure's order.", "The formation energy is relative to hcp Lu (ferromagnetic in r²SCAN, unlike the real metal; the moments lower that metal by about 25 meV per Lu atom), α-Ga and O₂ molecules.", "Our list of phases has no other structure of this formula, so none was compared.", "The gap in r²SCAN is typically 20 to 30% too narrow, by our tests."], "structure": {"cell": {"a": 12.172}, "sites": [["Lu", "24c", 0.125, 0, 0.25], ["Ga", "16a", 0, 0, 0], ["Ga", "24d", 0.375, 0, 0.25], ["O", "96h", 0.0266, 0.0569, 0.6505]], "relaxed_in": "r²SCAN", "before_relaxation": {"source": "a calculated one from the Materials Project", "space_group": "Ia-3d", "cell": {"a": 12.267}, "sites": [["Lu", "24c", 0.125, 0, 0.25], ["Ga", "16a", 0, 0, 0], ["Ga", "24d", 0.375, 0, 0.25], ["O", "96h", 0.0255, 0.0577, 0.6513]]}}, "values": {"formation_energy_eV_per_atom": -2.79, "energy_above_hull_meV_per_atom": 0, "cohesive_energy_eV_per_atom": 5.85, "band_gap_eV": 4.05, "gap_is_direct": true, "least_direct_gap_eV": 4.05, "density_g_per_cm3": 7.85, "volume_Å3_per_atom": 11.27, "magnetic_order": "none", "dimensions_of_bonding": 3, "is_polar": false, "nearest_neighbours_Å": {"Ga–O": 1.84, "Lu–O": 2.31}, "neighbours": {"Lu": "8 O (4 at 2.31 and 4 at 2.39 Å)", "Ga1": "6 O at 1.99 Å [GaO₆ octahedron, angles 83 to 97°]", "Ga2": "4 O at 1.84 Å [GaO₄ tetrahedron, angles 99 to 115°]", "O": "2 Ga at 1.84 and 1.99 Å (126° apart) and 2 Lu at 2.31 and 2.39 Å"}, "shortest_distances_of_other_pairs_Å": {"Lu–Ga": 3.04, "Ga–Ga": 3.4, "Lu–Lu": 3.73}, "lowest_mixture_of_other_formulas": [{"formula": "LuGaO3", "space_group": "P6_3cm", "share_of_atoms": 0.75, "formation_energy_eV_per_atom": -2.991, "structure_is_from": "the Materials Project"}, {"formula": "Ga2O3", "space_group": "C2/m", "share_of_atoms": 0.25, "formation_energy_eV_per_atom": -2.087, "structure_is_from": "the Materials Project"}], "energy_above_that_mixture_meV_per_atom": -24}, "measured": ["Measured: optical gap 5.53 eV (295 K, absorption onset)."], "notes_on_the_results": {"notes": ["Through its 8 O, Lu shares edges with 4 Lu and 6 Ga, and corners with 4 Ga. Through its 6 O, Ga1 shares edges with 6 Lu, and corners with 6 Ga (Ga–O–Ga 126°). Through its 4 O, Ga2 shares edges with 2 Lu, and corners with 4 Lu and 4 Ga (Ga–O–Ga 126°).", "The relaxed crystal is itself among the listed phases, one from the Materials Project, and the Materials Project or the COD lists a sample in its space group.", "No moments survive from a start with parallel spins.", "The band gap is direct, at Γ."]}, "run_times": {"relaxation_and_ground_state": ["The learned potential PET-MAD, first guess at the structure, which DFT may not use (80 atoms): 14 s on 4 vCPUs (AMD EPYC).", "r²SCAN single point, 2 runs (80 atoms): 22 s (3×3×3 k-mesh, spin-polarised) and 1.7 min (4×4×4 k-mesh) on 16 vCPUs.", "r²SCAN relaxation (80 atoms, 3×3×3 k-mesh, 5 steps): 22 s on 16 vCPUs (AMD EPYC).", "r²SCAN single point with band energies, 3 runs (80 atoms, 3×3×3 k-mesh): from 17 s (bands at 2 k-points) to 24 s (bands at 8 k-points) on 16 vCPUs (AMD EPYC), summing to 62 s.", "Together these used 56 vCPU-minutes."]}}